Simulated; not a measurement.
{"formula": "CrAmCmHfO6", "space_group": "F-43m", "property": "relaxed structure and formation energy", "method": {"name": "r²SCAN+U (U = 1 eV on Cr)", "program": "dft", "known_error": "On oxides and halides with a U in our tests, it missed measured formation enthalpies by 0.03 eV per atom and volumes by 1% on average."}, "notes": ["DFT took every step of the relaxation. No distortion of lower symmetry was looked for, except any that an order of spins or orbitals brings, so the crystal may be unstable against one.", "The values with spin–orbit coupling rest on a further run, with no atom moved and the spins started along c. All the others leave it out. With Pa to Cm we haven't tested the coupling's effect on the formation energy against measurement, and it can differ much between functionals and between programs.", "The hull is built from a list of measured and predicted phases of these elements, in the same method. Most of those were relaxed by a learned potential and then loosely by DFT, which in a few left the potential's cell as it was.", "The energies of the metals with a U, and of O₂, F₂ and Cl₂, each have a shift that is fitted to measured formation enthalpies.", "The density takes Am's mass number as 243.", "The density takes Cm's mass number as 247.", "Our list of phases has no other structure of this formula, so none was compared.", "Nearly all the compounds of Am and Cm from which the hull is built are copies of like elements' compounds, so a missing competing phase is likelier than usual.", "A partly filled 5f shell has several states in r²SCAN, and a calculation can end in one that is up to 0.1 eV per atom above the lowest, with another gap and another ranking of the magnetic orders. In our tests against measurement, r²SCAN bound trivalent americium too weakly, by about 0.8 eV for each Am atom, and tetravalent by 0.4. So it can make americium divalent where it really isn't.", "The moments on americium are the spins alone, without the orbital moment. In trivalent americium, the usual kind, the orbital moment cancels the spin, so americium may really have no moment.", "With spin–orbit coupling a gap in r²SCAN+U is usually too narrow, so it needn't be nearer the real one than the gap without.", "r²SCAN+U can choose the wrong magnetic order, or give one to a crystal that really has none."], "caution": "Some of these results are doubtful; see the notes after them.", "values": {"formation_energy_eV_per_atom": -3.178, "energy_above_hull_meV_per_atom": 172, "band_gap_eV": 0.15, "gap_is_direct": false, "least_direct_gap_eV": 0.19, "density_g_per_cm3": 10.76, "volume_Å3_per_atom": 12.6, "magnetic_order": "ferrimagnetic", "kind_of_order_is_decided_in_this_method": true, "net_moment_μB_per_formula_unit": 3.0, "formation_energy_with_spin_orbit_eV_per_atom": -3.147, "band_gap_with_spin_orbit_eV": 0.0, "dimensions_of_bonding": 3, "is_polar": false, "nearest_neighbours_Å": {"Cr–O": 1.94, "Hf–O": 2.03, "Am–O": 2.81, "Cm–O": 2.81}, "neighbours": {"Cr": "6 O at 1.94 Å [CrO₆ octahedron]", "Am": "12 O at 2.81 Å [AmO₁₂ cuboctahedron]", "Cm": "12 O at 2.81 Å [CmO₁₂ cuboctahedron]", "Hf": "6 O at 2.03 Å [HfO₆ octahedron]", "O": "1 Cr at 1.94 Å, 1 Hf at 2.03 Å (Cr–O–Hf 180°), 2 Am at 2.81 Å and 2 Cm at 2.81 Å"}, "shortest_distances_of_other_pairs_Å": {"Cr–Am": 3.45, "Cr–Cm": 3.45, "Am–Hf": 3.45, "Cm–Hf": 3.45, "Cr–Hf": 3.98, "Am–Cm": 3.98}, "lowest_mixture_of_other_formulas": [{"formula": "Am2Hf2O7", "space_group": "Fd-3m", "share_of_atoms": 0.538, "formation_energy_eV_per_atom": -3.689, "structure_is_by_analogy": true}, {"formula": "CrCmO3", "space_group": "Pnma", "share_of_atoms": 0.333, "formation_energy_eV_per_atom": -3.066, "structure_is_by_analogy": true}, {"formula": "AmCm15O24", "space_group": "C2", "share_of_atoms": 0.083, "formation_energy_eV_per_atom": -3.568, "structure_is_by_analogy": true}, {"formula": "Cr", "share_of_atoms": 0.033}, {"formula": "Cm2Hf2O7", "space_group": "Fd-3m", "share_of_atoms": 0.011, "formation_energy_eV_per_atom": -3.807, "structure_is_by_analogy": true}], "energy_above_that_mixture_meV_per_atom": 172}, "structure": {"cell": {"a": 7.958}, "sites": [["Cr", "4a", 0, 0, 0], ["Am", "4c", 0.25, 0.25, 0.25], ["Cm", "4d", 0.75, 0.75, 0.75], ["Hf", "4b", 0.5, 0.5, 0.5], ["O", "24f", 0.2443, 0, 0]], "relaxed_in": "r²SCAN+U (U = 1 eV on Cr)", "before_relaxation": {"source": "a guess, made by putting other elements into another crystal's structure, with its cell estimated from like compounds, by learned potentials and a fit to DFT's volumes", "space_group": "F-43m", "cell": {"a": 7.95}, "sites": [["Cr", "4a", 0, 0, 0], ["Am", "4c", 0.25, 0.25, 0.25], ["Cm", "4d", 0.75, 0.75, 0.75], ["Hf", "4b", 0.5, 0.5, 0.5], ["O", "24f", 0.2461, 0, 0]]}}, "notes_on_the_results": {"notes": ["Through its 6 O, Cr shares faces with 4 Am and 4 Cm, and corners with 6 Hf. Through its 12 O, Am shares faces with 4 Cr, 6 Cm and 4 Hf, and corners with 12 Am. Through its 12 O, Cm shares faces with 4 Cr, 6 Am and 4 Hf, and corners with 12 Cm. Through its 6 O, Hf shares faces with 4 Am and 4 Cm, and corners with 6 Cr.", "The formation energy is relative to Cr's fitted energy, distorted double hcp Am (antiferromagnetic in r²SCAN, unlike the real metal), antiferromagnetic distorted double hcp Cm, hcp Hf and O₂'s fitted energy.", "The relaxed crystal is itself among the listed phases, one built by analogy with a form of NdEuCrHfO₆.", "The lowest calculated mixture of competing phases rests on the fitted energy of Cr, with which that metal's compounds are usually off by 0.1 eV for each of its atoms, and seldom by over 0.3. Alloys and other metal-rich compounds of Cr are left out in r²SCAN+U, and one of them might lower the mixture.", "Americium and curium have no stable isotopes, so this crystal is radioactive.", "Occupations of the d shells' natural orbitals, out of 1 for each spin, with U = 1 eV on Cr: Cr, majority 0.98 × 3, 0.30 × 2 and minority 0.25 × 2, 0.11 × 3.", "The electrons with a U may settle in several states, and this is the lowest that a search found in this cell.", "The band gap is indirect, from L to X. Both edges of the gap belong to the minority spin. The least direct gap within one spin lies at L. r²SCAN puts the filled 5f levels of americium too high and the empty ones too low, so the real gap may be much wider than r²SCAN's, as it was by 1.5 to 2 eV in our tests of three dioxides.", "With spin–orbit coupling it has no gap, as the valence and conduction bands, of both spins together, overlap by at least 0.05 eV."]}, "run_times": {"relaxation_and_ground_state": ["r²SCAN+U single point, 23 runs (spin-polarised): from 10 s (10 atoms, 4×4×4 k-mesh, light settings) to 99 s (10 atoms, 9×9×9 k-mesh) on 4 vCPUs (Intel Xeon), summing to 17 min.", "r²SCAN+U single point, 2 runs (20 atoms, 108 k-points, spin-polarised, light settings): 32 to 63 s each on 16 vCPUs (Intel Xeon).", "r²SCAN+U search for the lowest filling of the orbitals, 2 runs (10 atoms, 3×3×3 k-mesh, spin-polarised, light settings): 9 to 26 s each on 4 vCPUs (Intel Xeon).", "r²SCAN+U relaxation (10 atoms, 7×7×7 k-mesh, spin-polarised, 5 steps): 60 s on 16 vCPUs (Intel Xeon).", "r²SCAN+U single point with band energies, 3 runs (10 atoms, spin-polarised): from 25 s (5×5×5 k-mesh, bands at 11 k-points) to 61 s (7×7×7 k-mesh, bands at 47 k-points) on 4 vCPUs (Intel Xeon), summing to 2.2 min.", "r²SCAN+U+SOC single point with band energies (10 atoms, 5×5×5 k-mesh, bands at 11 k-points): 3.0 min on 4 vCPUs (Intel Xeon).", "Together these used 2.2 vCPU-hours."]}}